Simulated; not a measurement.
{"formula": "CaCo2RhSi2", "space_group": "Imma", "property": "orbital make-up of the electronic states", "method": {"name": "r²SCAN, with Löwdin's projections of the states", "program": "our DFT code", "known_error": "In our tests on 61 crystals, our DFT code and VASP agreed within 0.05 eV on a centre and 1 point on a share nine times in ten, but another choice of orbitals often changes a share by 10 to 60% of itself, and typically moves a centre by 0.1 eV, or by 0.3 for an early metal's d and 0.7 for a metal's p."}, "notes": ["Our DFT code projects the states on free atoms' orbitals, made orthogonal by Löwdin's method, and our own script averages over energy, so counts and shares are approximate.", "A shell's centre is the mean energy of the middle 80% of its filled states, over all its element's atoms, and its marks are the means around their 10% and 90% points. Its count includes its share of the bonds, so a formally empty shell has one too.", "Energies are from the Fermi level, and states are counted down to −12 eV, or −17 for Si 3p. A shell may have gaps between its marks, so its centre is a mean and needn't be a level. Weight in a distant band can pull a mark far out, and the centre too.", "Densities of states are of both spins, and are converged to about 5%, except beside narrow peaks and in dips. Those at the Fermi level are averaged over about 0.1 eV, so beside a steep edge they take in its tail.", "The rest of the states lies in shells that aren't named, such as most elements' outer s, or in no orbital, as between the atoms. Most metals' empty p shells aren't projected on, so their neighbours' counts and shares take in part of that weight.", "The empty d shell of Ca is projected on for the shares, and not for the counts.", "The d shell of Ca is wide enough to take in part of the neighbours' states, so its weight at the Fermi level can be too high.", "The remaining notes are on the crystal's structure and ground state.", "r²SCAN puts the magnetic metals Cr, Fe and Co too low in energy beside many of their compounds, so one that has been made can seem unstable, most of all where that element is among its competing phases."], "structure": {"cell": {"a": 6.754, "b": 9.547, "c": 5.288}, "sites": [["Ca", "4e", 0, 0.25, 0.7214], ["Co", "8f", 0.2839, 0, 0], ["Rh", "4c", 0.25, 0.25, 0.25], ["Si", "8h", 0, 0.0674, 0.1986]], "relaxed_in": "r²SCAN", "starting_structure": "a calculated one, made by putting other elements into a structure from the Materials Project or the Crystallography Open Database and relaxing it with the learned potential PET-OMat"}, "values": {"filled_shells": {"Co 3d": {"electrons_per_atom": 8.1, "centre_eV": -1.51, "lower_mark_eV": -3.6, "upper_mark_eV": -0.5}, "Rh 4d": {"electrons_per_atom": 8.6, "centre_eV": -2.67, "lower_mark_eV": -5.0, "upper_mark_eV": -0.8}, "Si 3p": {"electrons_per_atom": 3.0, "centre_eV": -3.9, "lower_mark_eV": -6.8, "upper_mark_eV": -1.2}}, "states_at_the_fermi_level_per_eV_per_atom": 0.48, "mean_states_per_eV_per_atom_in_ranges_from_the_fermi_level": {"−1.5 to 0 eV": 1.43, "−0.3 to 0 eV": 0.65, "0 to 0.3 eV": 0.36, "0 to 1.5 eV": 0.35}, "shares_at_the_fermi_level_percent": {"Co 3d": 53, "Rh 4d": 16, "Si 3p": 15, "Ca 3d": 6, "the rest": 11}, "states_at_the_fermi_level_per_eV_per_atom_of_its_element": {"Ca 3d": 0.16, "Co 3d": 0.76, "Rh 4d": 0.45, "Si 3p": 0.21}}, "ground_state": {"method": "r²SCAN", "program": "our DFT code", "energy_above_hull_meV_per_atom": 50, "magnetic_order": "none"}, "notes_on_the_results": {"notes": ["Within 1.5 eV of the Fermi level the density of states, per eV and atom and averaged over about 0.1 eV, is highest (2.02) at −1.05 eV. It stays above half of that from −1.58 to −0.33 eV, which reaches beyond those 1.5 eV. Within 1.5 eV of the Fermi level it is lowest (0.15) at +0.55 eV."]}, "run_times": {"this_property": ["Our DFT code, r²SCAN single point with density of states, 2 runs (12 atoms, 9×9×9 k-mesh, 16×16×16 k-mesh for the density of states): 53 s each on 16 vCPUs (AMD EPYC).", "Of these, the runs added for the analysis of the shells (methods run: r²SCAN) used 14 vCPU-minutes.", "Of these, the runs added for the analysis of the Fermi level (methods run: r²SCAN) used 14 vCPU-minutes.", "A calculation may also rest on runs that weren't added for it."]}}